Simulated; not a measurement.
{"formula": "Ag2AuPS4", "space_group": "Fmm2", "property": "band gap under pressure", "method": {"name": "r²SCAN, from cells of slightly less and more volume with the shape and atoms relaxed, at 0 K", "program": "dft", "known_error": "In our tests of r²SCAN on nine mostly stiff crystals without moments, the gap's dE/d ln V was on average 1.0 eV from the measured one and its dE/dP 7 meV per GPa, though a soft crystal's error per GPa can be many times that."}, "notes": ["The slopes leave out spin–orbit coupling, which can change them.", "The remaining notes are on the crystal's structure and ground state.", "r²SCAN puts Cu's and Ag's filled d levels too high, so such a compound's gap is typically 0.6 to 1.1 eV too narrow, and can close."], "caution": "Some of these results are doubtful; see the notes after them.", "values": {"gap_slope_with_pressure_meV_per_GPa": 41.1, "gap_slope_with_log_volume_eV": -1.84, "least_direct_gap_slope_with_log_volume_eV": -0.59, "hydrostatic_bulk_modulus_GPa": 44.8}, "structure": {"cell": {"a": 7.624, "b": 8.715, "c": 10.742}, "sites": [["Ag", "8b", 0.25, 0.25, 0], ["Au", "4a", 0, 0, 0.1752], ["P", "4a", 0, 0, 0.7515], ["S", "8c", 0, 0.2011, 0.8431], ["S", "8d", 0.2063, 0, 0.6175]], "relaxed_in": "r²SCAN", "starting_structure": "a calculated one from the Alexandria database"}, "ground_state": {"method": "r²SCAN", "program": "dft", "energy_above_hull_meV_per_atom": 59, "band_gap_eV": 1.37, "band_gap_with_spin_orbit_eV": 1.37, "magnetic_order": "none"}, "notes_on_the_results": {"notes": ["With 2% less and more volume (steps of 0.02 in ln V), and the shape and atoms relaxed, the pressure changes by +0.94 and −0.85 GPa, which is a bulk modulus of 44.8 GPa. Each 1% of volume changes a by 0.07%, b by 0.63% and c by 0.29%.", "The r²SCAN gap changes by +36 meV when squeezed and by −38 meV when stretched, so dE/d ln V is −1.84 eV and dE/dP is 41.1 meV per GPa.", "The least direct gap changes by +9 meV when squeezed and by −14 meV when stretched, so its dE/d ln V is −0.59 eV and its dE/dP is 13.3 meV per GPa.", "Its elastic constants didn't settle whether the structure is mechanically stable, and these results are for it with its symmetry kept.", "A slope of under 1 eV in the volume is within the method's error, so even its sign is unsure."]}, "run_times": {"this_property": ["r²SCAN relaxation in a fixed cell, 8 runs (8 atoms, 200 k-points): from 8 s (5 steps) to 21 s (3 steps) on 16 vCPUs, summing to 94 s.", "r²SCAN single point with band energies, 3 runs (8 atoms, 4×4×4 k-mesh, bands at 51 k-points): 9 s each on 4 vCPUs (AMD EPYC), summing to 27 s.", "Together these used 27 vCPU-minutes."]}}